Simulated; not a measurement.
{"formula": "CaMg2Pt", "space_group": "Cmcm", "property": "plasma frequency and Fermi velocity", "method": {"name": "r²SCAN", "program": "The DFT code and BoltzTraP2 26.3.1", "known_error": "In our tests on 28 metals, its plasma frequencies missed the measured ones by 13% in the median and were mostly too high, most of all in the magnets Fe and FeSn, at 1.7 and 2.6 times the measured."}, "notes": ["BoltzTraP2 interpolated the bands from 1340 irreducible k-points. The sums over the Fermi surface are at 300 K, without spin–orbit coupling. The plasma frequency is Drude's, unscreened. All electrons are taken to have one mean free path λ, which isn't calculated. Correlations that make electrons heavier are left out."], "values": {"plasma_frequency_eV": 4.98, "rms_fermi_velocity_1e5_m_per_s": 6.28, "resistivity_times_mean_free_path_1e-16_ohm_m2": 13.5, "lowest_plasma_frequency_eV": 4.29, "highest_plasma_frequency_eV": 5.85, "resistivity_times_mean_free_path_along_best_axis_1e-16_ohm_m2": 10.1, "resistivity_times_mean_free_path_along_worst_axis_1e-16_ohm_m2": 18.4}, "structure": {"cell": {"a": 4.258, "b": 10.55, "c": 8.072}, "sites": [["Ca", "4c", 0, 0.0564, 0.25], ["Mg", "8f", 0, 0.3404, 0.0591], ["Pt", "4c", 0, 0.768, 0.25]], "relaxed_in": "r²SCAN", "starting_structure": "a calculated one from the Open Quantum Materials Database"}, "ground_state": {"method": "r²SCAN", "program": "dft", "energy_above_hull_meV_per_atom": 0, "magnetic_order": "none"}, "notes_on_the_results": {"notes": ["The plasma frequency is 5.85 eV along c, 4.68 along a and 4.29 along b, with a root mean square of 4.98. On their own k-mesh, these sums have 0.55 states per eV and atom at the Fermi level.", "The resistivity times λ is 10.1 × 10⁻¹⁶ Ω m² along c, 14.3 along a and 18.4 along b, with a harmonic mean of 13.5."]}, "run_times": {"this_property": ["r²SCAN single point with band energies (8 atoms, 240 k-points, bands at 88 k-points): 22 s on 4 vCPUs (Intel Xeon).", "r²SCAN single point with band energies, 6 runs (8 atoms, 240 k-points): from 7 s (bands at 204 k-points) to 30 s (bands at 320 k-points) on 16 vCPUs, summing to 1.9 min.", "BoltzTraP2, band interpolation and Boltzmann transport, 4 runs (8 atoms): from 9 s (5 bands, 88 irreducible k-points) to 19 s (6 bands, 1,340 irreducible k-points) on 4 vCPUs (AMD EPYC), summing to 52 s.", "Together these used 35 vCPU-minutes."]}}